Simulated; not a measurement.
{"material": "amorphous SiO₂/largely crystalline HfO₂ with an oxide layer of 75% La and 25% Rb", "family": "dipole layers between amorphous silica and largely crystalline hafnia", "design": {"dopant": "Rb", "codopant": "La", "share": 75}, "added_cations_1e14_per_cm2": {"La": 5.44, "Rb": 1.81}, "method": "Learned potentials made this structure. NEP89 quenched the two films, and PET-MAD relaxed them, and then, with every mass set to 25 u, melted the middle of the stack at 5000 K, held it at 3200 K for 4.5 ps, cooled it to 1400 K in 9 ps and then to 100 K, and relaxed it. r²SCAN at 500 eV (PAW, Γ point, dipole correction) then relaxed it for up to 12 steps, towards 0.12 eV/Å. Atoms tagged 0 stayed where the potentials put them, and those tagged 2 moved as one body. The undoped stacks' and crystalline oxides' values were calculated beforehand in the DFT code, with the same PAW files. A threshold shift is the vacuum step of a blank, which is the same stack with a layer of HfO₂, less this stack's.", "check_against_measurements": "This method missed its check: for six elements, differences between mean shifts were 0.32 V off, where 0.25 was allowed and predicting no change gives 0.44. That supports a large change's direction, and not its size. The other quantities are unchecked. No measured shift was compared for Rb.", "limits": "There is no silicon channel, gate metal or fixed charge, and the layer was put at the interface by hand. The potentials have no explicit long-range electrostatics. PET-MAD's energies favour large dipoles more than r²SCAN's do, so it probably exaggerates differences between layers. The slab's free faces can set its gap. The melt's height is fixed by an assumed volume for each oxide, which the added thickness mostly repeats.", "note": "This is one small glass. Its step scatters from glass to glass by 0.6 to 1.2 V, depending on the layer, so only the mean of many is a prediction. A state's shares are as the DFT code divides it among the atoms, and another division would give other shares.", "zero_of_the_shifts": "The blank only adds HfO₂ to HfO₂, which should shift nothing, yet its vacuum step lies 0.26 ± 0.05 V from that of the stack with no layer, for an unknown cause. So the zero of these shifts is unsure by about that much, and those from the blank were mostly more negative than the measured ones.", "threshold_shift_of_all_cells_V": {"mean": -1.153, "standard_error": 0.085, "cells": 126, "mean_from_the_stack_with_no_layer": -0.885}, "r2SCAN": {"vacuum_step_hafnia_less_silica_eV": 0.923, "slab_gap_eV": 2.822, "highest_filled_state_shares": {"O": 0.93, "Si": 0.0, "Hf": 0.02, "La": 0.05, "Rb": 0.0}, "lowest_empty_state_shares": {"O": 0.66, "Si": 0.32, "Hf": 0.0, "La": 0.0, "Rb": 0.02}, "threshold_shift_V": -2.563, "largest_force_left_eV_per_angstrom": 0.094, "dopants": {"La": {"effective_coordination_number": 5.44, "oxygen_bond_angstrom": 2.418, "share_of_its_oxygens_on_Si": 0.33, "share_of_its_oxygens_on_Hf": 0.62}, "Rb": {"effective_coordination_number": 4.38, "oxygen_bond_angstrom": 2.786, "share_of_its_oxygens_on_Si": 1.0, "share_of_its_oxygens_on_Hf": 0.0}}, "Si_O_Si_bridges": 43, "oxygens_on_one_Si": 9, "O_O_bonds": 0}, "HSE06_on_that_structure": {"vacuum_step_hafnia_less_silica_eV": 0.866, "slab_gap_eV": 3.749}, "structure_from_the_learned_potentials": {"cell_angstrom": [10.5, 10.5, 30.0], "elements": "O O Si O Si O Si O O O O Si O Si O O Si O O O O O O Si O O O O Si O O O Si Si Si O O Si O O Si O Si O O Si Si O O Si O Si Si O Si Si O O O O O O O O O O O Si O O Si Si O O Hf Hf O O O Hf Hf O O O O Hf Hf O Hf O Hf Hf O O O O O O O Hf Hf O O O O O O O O O Hf Hf O O O Hf Hf O O Hf O Hf O O O O Hf O Hf Hf O Hf Hf O O O O O Hf O Hf O O O O La La Rb O O O O O Rb La O O O O La La La", "tags": "000011001110110101010000001100001000010110110011101011110100011001001010111221221112122122212111212211112111122112121222212221112221122212121221111111111111111111", "positions_angstrom": [[2.664, 7.051, 7.715], [5.564, 3.476, 8.186], [6.219, 0.589, 7.216], [2.446, 10.055, 9.126], [5.114, 2.515, 11.837], [8.865, 1.759, 10.529], [6.163, 3.412, 6.685], [1.375, 8.033, 5.682], [4.239, 1.275, 12.492], [4.489, 6.942, 14.352], [7.909, 10.112, 10.508], [8.824, 4.387, 7.504], [5.784, 3.422, 12.957], [1.653, 9.912, 15.482], [7.292, 1.156, 8.328], [2.013, 5.573, 11.163], [5.41, 6.345, 6.192], [3.813, 7.142, 10.067], [6.736, 7.254, 5.883], [0.089, 10.205, 10.221], [0.376, 8.959, 7.933], [8.032, 5.595, 8.183], [9.531, 3.603, 8.744], [0.558, 3.048, 8.766], [3.46, 4.846, 8.764], [6.916, 9.828, 6.482], [2.526, 0.657, 14.744], [6.205, 1.653, 10.841], [0.179, 8.973, 6.335], [4.008, 6.889, 5.498], [3.392, 2.081, 8.786], [5.607, 4.732, 5.868], [1.362, 4.121, 11.657], [7.649, 8.38, 6.674], [3.836, 6.4, 8.642], [9.908, 4.815, 6.363], [5.872, 1.86, 6.219], [9.356, 0.256, 11.052], [5.21, 6.528, 7.791], [1.335, 7.95, 10.263], [9.505, 0.392, 14.21], [7.77, 8.082, 8.284], [3.525, 8.12, 13.946], [6.784, 6.606, 10.418], [9.162, 8.438, 6.036], [3.307, 0.58, 8.164], [7.288, 6.733, 8.992], [8.088, 10.356, 14.76], [0.032, 4.465, 12.493], [0.934, 4.253, 6.258], [2.299, 3.354, 12.695], [4.21, 3.451, 9.05], [7.438, 1.126, 9.967], [0.133, 9.923, 14.918], [1.06, 9.261, 9.37], [4.062, 0.645, 13.997], [0.987, 2.714, 5.636], [4.47, 3.436, 10.647], [1.383, 4.032, 7.787], [1.86, 5.415, 5.624], [4.829, 0.07, 7.912], [1.103, 3.213, 10.263], [4.348, 9.546, 13.789], [2.594, 0.757, 6.709], [7.766, 3.491, 6.704], [9.641, 0.12, 12.6], [0.278, 0.039, 5.828], [2.464, 6.873, 6.095], [4.977, 1.404, 15.057], [0.528, 1.597, 8.017], [2.462, 7.09, 11.066], [1.073, 1.298, 6.488], [2.066, 5.063, 18.688], [4.802, 5.272, 18.94], [8.728, 5.155, 20.391], [2.466, 8.701, 24.081], [0.996, 8.704, 22.688], [7.4, 8.666, 18.825], [8.966, 8.712, 22.481], [2.468, 1.699, 24.081], [8.811, 8.688, 20.347], [10.158, 10.454, 20.815], [4.878, 6.966, 20.87], [1.32, 10.452, 24.502], [6.797, 6.783, 16.98], [2.467, 5.197, 24.079], [10.384, 3.45, 22.966], [2.081, 1.744, 18.817], [7.72, 5.202, 24.065], [3.765, 6.95, 24.451], [5.13, 6.951, 22.975], [3.418, 1.698, 20.41], [3.764, 10.45, 24.456], [7.293, 1.832, 18.734], [6.555, 10.426, 17.079], [9.666, 1.922, 14.614], [8.967, 1.701, 22.483], [4.867, 8.673, 18.844], [0.999, 5.2, 22.682], [5.128, 10.451, 22.978], [3.346, 5.259, 20.305], [9.999, 1.682, 18.805], [4.86, 10.475, 20.855], [2.333, 10.232, 20.224], [3.712, 8.705, 22.495], [1.076, 3.235, 16.92], [10.081, 6.938, 20.691], [4.812, 3.383, 20.803], [2.312, 3.462, 20.568], [6.242, 8.702, 22.682], [5.131, 3.45, 22.975], [0.855, 3.437, 18.925], [7.537, 3.463, 20.646], [6.244, 1.699, 22.689], [2.409, 7.163, 20.098], [10.385, 6.951, 22.964], [3.648, 8.689, 20.432], [9.017, 6.954, 24.433], [6.574, 10.449, 24.5], [7.719, 8.702, 24.067], [8.97, 5.203, 22.48], [6.118, 6.937, 19.094], [1.32, 3.451, 24.502], [9.015, 10.454, 24.444], [3.716, 1.698, 22.495], [9.582, 6.858, 16.573], [8.306, 5.42, 17.016], [7.308, 5.078, 18.792], [7.722, 1.7, 24.071], [10.382, 10.454, 22.968], [3.764, 3.447, 24.451], [6.172, 10.464, 19.043], [8.668, 1.761, 20.354], [6.244, 5.202, 22.681], [6.575, 3.455, 24.496], [1.322, 6.948, 24.497], [5.59, 3.374, 17.048], [9.015, 3.453, 24.436], [0.758, 0.112, 18.989], [3.716, 5.197, 22.495], [6.001, 3.436, 19.11], [0.998, 1.702, 22.686], [6.576, 6.953, 24.495], [7.627, 10.481, 20.505], [1.623, 10.085, 17.088], [0.794, 6.906, 18.336], [0.918, 3.589, 14.569], [5.588, 8.954, 11.41], [3.249, 3.977, 15.32], [4.72, 1.626, 18.867], [10.033, 8.969, 18.662], [10.098, 3.48, 20.777], [7.838, 4.22, 15.583], [8.076, 4.357, 11.677], [7.186, 1.88, 15.978], [9.807, 4.974, 18.584], [2.866, 7.833, 12.442], [2.341, 8.496, 15.026], [7.568, 6.904, 20.529], [5.208, 4.801, 14.911], [3.39, 2.3, 16.806], [8.097, 8.765, 16.553]]}, "structure_after_r2SCAN": {"cell_angstrom": [10.5, 10.5, 30.0], "elements": "O O Si O Si O Si O O O O Si O Si O O Si O O O O O O Si O O O O Si O O O Si Si Si O O Si O O Si O Si O O Si Si O O Si O Si Si O Si Si O O O O O O O O O O O Si O O Si Si O O Hf Hf O O O Hf Hf O O O O Hf Hf O Hf O Hf Hf O O O O O O O Hf Hf O O O O O O O O O Hf Hf O O O Hf Hf O O Hf O Hf O O O O Hf O Hf Hf O Hf Hf O O O O O Hf O Hf O O O O La La Rb O O O O O Rb La O O O O La La La", "tags": "000011001110110101010000001100001000010110110011101011110100011001001010111221221112122122212111212211112111122112121222212221112221122212121221111111111111111111", "positions_angstrom": [[2.664, 7.051, 7.715], [5.564, 3.476, 8.186], [6.219, 0.589, 7.216], [2.446, 10.055, 9.126], [5.056, 2.403, 11.803], [8.821, 1.73, 10.55], [6.163, 3.412, 6.685], [1.375, 8.033, 5.682], [4.129, 1.156, 12.357], [4.456, 6.803, 14.139], [7.924, 10.057, 10.428], [8.824, 4.387, 7.504], [5.742, 3.238, 12.956], [1.611, 9.727, 15.356], [7.292, 1.156, 8.328], [2.021, 5.512, 11.033], [5.41, 6.345, 6.192], [3.809, 7.157, 10.054], [6.736, 7.254, 5.883], [0.102, 10.239, 10.147], [0.376, 8.959, 7.933], [8.032, 5.595, 8.183], [9.531, 3.603, 8.744], [0.558, 3.048, 8.766], [3.46, 4.846, 8.764], [6.916, 9.828, 6.482], [2.427, 0.47, 14.564], [6.14, 1.537, 10.796], [0.179, 8.973, 6.335], [4.008, 6.889, 5.498], [3.392, 2.081, 8.786], [5.607, 4.732, 5.868], [1.351, 4.1, 11.613], [7.649, 8.38, 6.674], [3.836, 6.4, 8.642], [9.908, 4.815, 6.363], [5.872, 1.86, 6.219], [9.354, 0.215, 10.993], [5.21, 6.528, 7.791], [1.296, 7.904, 10.19], [9.494, 0.225, 14.102], [7.77, 8.082, 8.284], [3.465, 7.984, 13.845], [6.853, 6.576, 10.454], [9.162, 8.438, 6.036], [3.307, 0.58, 8.164], [7.362, 6.736, 9.036], [8.057, 10.176, 14.562], [0.019, 4.509, 12.396], [0.934, 4.253, 6.258], [2.267, 3.31, 12.638], [4.21, 3.451, 9.05], [7.416, 1.079, 9.966], [0.078, 9.716, 14.826], [1.067, 9.256, 9.358], [3.96, 0.489, 13.85], [0.987, 2.714, 5.636], [4.493, 3.414, 10.636], [1.383, 4.032, 7.787], [1.86, 5.415, 5.624], [4.829, 0.07, 7.912], [1.11, 3.155, 10.245], [4.272, 9.404, 13.651], [2.594, 0.757, 6.709], [7.766, 3.491, 6.704], [9.687, -0.044, 12.504], [0.278, 0.039, 5.828], [2.464, 6.873, 6.095], [4.885, 1.215, 14.912], [0.528, 1.597, 8.017], [2.421, 7.042, 11.0], [1.073, 1.298, 6.488], [2.028, 4.823, 18.452], [4.754, 5.065, 18.68], [8.664, 4.952, 20.155], [2.418, 8.486, 23.83], [0.948, 8.489, 22.436], [7.345, 8.436, 18.596], [8.919, 8.497, 22.229], [2.42, 1.484, 23.829], [8.757, 8.476, 20.106], [10.102, 10.224, 20.571], [4.844, 6.758, 20.611], [1.273, 10.237, 24.25], [6.78, 6.568, 16.7], [2.42, 4.982, 23.827], [10.336, 3.235, 22.714], [2.009, 1.541, 18.63], [7.673, 4.988, 23.814], [3.718, 6.735, 24.2], [5.082, 6.736, 22.724], [3.374, 1.477, 20.178], [3.716, 10.235, 24.205], [7.24, 1.638, 18.477], [6.542, 10.195, 16.848], [9.662, 1.754, 14.481], [8.919, 1.486, 22.232], [4.821, 8.465, 18.584], [0.951, 4.985, 22.431], [5.08, 10.236, 22.727], [3.31, 5.038, 20.064], [9.94, 1.468, 18.582], [4.817, 10.257, 20.597], [2.29, 10.006, 19.992], [3.665, 8.49, 22.244], [0.978, 2.985, 16.728], [10.032, 6.732, 20.419], [4.758, 3.18, 20.552], [2.261, 3.251, 20.36], [6.195, 8.488, 22.431], [5.084, 3.235, 22.724], [0.793, 3.229, 18.752], [7.474, 3.257, 20.408], [6.197, 1.484, 22.437], [2.378, 6.938, 19.862], [10.338, 6.737, 22.713], [3.607, 8.475, 20.186], [8.97, 6.74, 24.182], [6.527, 10.234, 24.249], [7.672, 8.488, 23.816], [8.923, 4.988, 22.229], [6.07, 6.728, 18.854], [1.272, 3.236, 24.251], [8.968, 10.239, 24.192], [3.669, 1.483, 22.243], [9.592, 6.607, 16.306], [8.286, 5.217, 16.788], [7.258, 4.884, 18.555], [7.674, 1.485, 23.82], [10.334, 10.239, 22.717], [3.717, 3.232, 24.2], [6.116, 10.241, 18.797], [8.603, 1.554, 20.111], [6.197, 4.988, 22.43], [6.528, 3.24, 24.245], [1.275, 6.734, 24.245], [5.552, 3.199, 16.817], [8.967, 3.238, 24.185], [0.701, -0.091, 18.789], [3.669, 4.982, 22.244], [5.959, 3.239, 18.886], [0.951, 1.488, 22.435], [6.529, 6.738, 24.244], [7.573, 10.273, 20.247], [1.632, 9.927, 16.937], [0.742, 6.691, 18.166], [0.822, 3.549, 14.52], [5.731, 8.829, 11.515], [3.158, 3.889, 15.255], [4.671, 1.422, 18.621], [9.96, 8.775, 18.385], [10.036, 3.27, 20.535], [7.856, 4.038, 15.339], [8.012, 4.329, 11.907], [7.122, 1.679, 15.797], [9.756, 4.756, 18.348], [2.714, 7.768, 12.389], [2.307, 8.305, 14.954], [7.515, 6.691, 20.3], [5.15, 4.692, 14.885], [3.31, 2.118, 16.635], [8.148, 8.563, 16.372]]}, "run_times": ["melt and quench of 2 cells with the learned potential PET-MAD, 64 runs (162 atoms): 1,971 to 5,144 s each on 4 vCPUs (AMD EPYC, Intel Xeon).", "r²SCAN relaxation, 126 runs (162 atoms): 99 to 1,410 s each on 16 vCPUs (AMD EPYC, Intel Xeon).", "HSE06 single point, 4 runs (162 atoms): 381 to 1,614 s each on 16 vCPUs (AMD EPYC, Intel Xeon)."]}